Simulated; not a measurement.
{"formula": "K2LiMnBr5", "space_group": "Cmc2_1", "property": "electric field gradients and quadrupole couplings", "method": {"name": "r²SCAN+U+rVV10 (U = 1.7 eV on Mn)", "program": "dft", "known_error": "In our tests on 74 crystals, none a known magnet or with a U, 83 quadrupole couplings lay typically 10% from the measured ones, but small ones can be far off, and in four salts with nearly degenerate d orbitals Fe's Mössbauer splittings were mostly 1.6 to 3 times too large."}, "notes": ["The gradients are for atoms at rest. Vzz is the tensor's principal value of largest size. A coupling is the size of eQVzz/h, for the isotope's tabulated quadrupole moment Q (Stone, IAEA, INDC(NDS)-0833, 2021). A site's number counts its element's sites in the structure's order.", "The gradients are those of the magnetic state, whose order, uneven filling of the orbitals or slight distortion can give a site a gradient or an asymmetry that the structure's symmetry forbids. Where it makes a site's atoms differ, the largest is given. An NQR line leaves out the hyperfine field of that order, which would split it.", "The remaining notes are on the crystal's structure and ground state.", "In our tests on five chlorides and bromides, the gap in r²SCAN with a U was up to 1.5 eV too narrow.", "r²SCAN+U+rVV10 can choose the wrong magnetic order, or give one to a crystal that really has none."], "caution": "Some of these results are doubtful; see the notes after them.", "structure": {"cell": {"a": 4.201, "b": 18.887, "c": 13.205}, "sites": [["K", "4a", 0, 0.124, 0], ["K", "4a", 0, 0.1347, 0.3696], ["Li", "4a", 0, 0.2269, 0.6471], ["Mn", "4a", 0, 0.4347, 0.2423], ["Br", "4a", 0, 0.0408, 0.6395], ["Br", "4a", 0, 0.297, 0.0337], ["Br", "4a", 0, 0.3111, 0.3131], ["Br", "4a", 0, 0.3564, 0.6821], ["Br", "4a", 0, 0.4998, 0.9067]], "relaxed_in": "r²SCAN+U+rVV10 (U = 1.7 eV on Mn)", "starting_structure": "a calculated one from the Alexandria database"}, "values": {"sites": {"K1": {"Vzz_1e21_V_per_m2": -0.55, "asymmetry": 0.12, "isotope": "39K", "quadrupole_coupling_size_MHz": 0.804, "highest_NQR_line_MHz": 0.403}, "K2": {"Vzz_1e21_V_per_m2": 0.79, "asymmetry": 0.17, "isotope": "39K", "quadrupole_coupling_size_MHz": 1.15, "highest_NQR_line_MHz": 0.578}, "Li": {"Vzz_1e21_V_per_m2": 0.099, "asymmetry": 0.2, "isotope": "7Li", "quadrupole_coupling_size_MHz": 0.096, "highest_NQR_line_MHz": 0.048}, "Mn": {"Vzz_1e21_V_per_m2": -0.8, "asymmetry": 0.75, "isotope": "55Mn", "quadrupole_coupling_size_MHz": 6.35, "highest_NQR_line_MHz": 1.75}, "Br1": {"Vzz_1e21_V_per_m2": -16.1, "asymmetry": 0.85, "Vzz_axis": "at 87° to its shortest bond (to Mn)", "isotope": "79Br", "quadrupole_coupling_size_MHz": 120, "highest_NQR_line_MHz": 66.9}, "Br2": {"Vzz_1e21_V_per_m2": 5.38, "asymmetry": 0.67, "Vzz_axis": "along a", "isotope": "79Br", "quadrupole_coupling_size_MHz": 40.1, "highest_NQR_line_MHz": 21.5}, "Br3": {"Vzz_1e21_V_per_m2": 13.0, "asymmetry": 0.29, "Vzz_axis": "towards a neighbouring Mn", "isotope": "79Br", "quadrupole_coupling_size_MHz": 97.1, "highest_NQR_line_MHz": 49.2}, "Br4": {"Vzz_1e21_V_per_m2": -4.63, "asymmetry": 0.43, "Vzz_axis": "along a", "isotope": "79Br", "quadrupole_coupling_size_MHz": 34.5, "highest_NQR_line_MHz": 17.8}, "Br5": {"Vzz_1e21_V_per_m2": 13.3, "asymmetry": 0.02, "Vzz_axis": "towards a neighbouring Mn", "isotope": "79Br", "quadrupole_coupling_size_MHz": 98.9, "highest_NQR_line_MHz": 49.5}}}, "ground_state": {"method": "r²SCAN+U+rVV10", "program": "dft", "energy_above_hull_meV_per_atom": 36, "magnetic_order": "antiferromagnetic"}, "notes_on_the_results": {"notes": ["By Löwdin's projections, Br1's p orbital along the axis of Vzz holds 1.94 electrons, and the two across it 1.83 each on average; Br3's p orbital along the axis of Vzz holds 1.82 electrons, and the two across it 1.92 each on average; Br5's p orbital along the axis of Vzz holds 1.82 electrons, and the two across it 1.93 each on average. These counts move charge from anions to cations, so they compare only between sites with like neighbours, and to about 0.03 electron. In our tests an imbalance of under 0.2 electron followed the gradient poorly.", "Where the asymmetry is near 1, Vzz's sign and axis say little."]}, "run_times": {"this_property": ["r²SCAN+U+rVV10 single point with electric field gradients (36 atoms, 40 k-points, spin-polarised): 61 s on 16 vCPUs (AMD EPYC).", "r²SCAN+U+rVV10 single point (36 atoms, 40 k-points, spin-polarised): 68 s on 16 vCPUs (AMD EPYC).", "Together these used 34 vCPU-minutes."]}}